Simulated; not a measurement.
{"formula": "PuC10O2N2H10Cl4", "space_group": "P-1", "property": "refractive index and optical absorption", "method": {"name": "r²SCAN+rVV10 by independent particles, moved to HSE06's gap, without excitons, local fields, phonons or spin–orbit coupling", "program": "dft", "known_error": "We have no test on magnets, and in our tests on 54 other crystals with direct gaps over 1.2 eV, it missed the refractive index measured below the gap by 3% on average."}, "notes": ["Spin–orbit coupling, which is left out, splits a partly filled f shell, and may change the gap and this spectrum markedly.", "The onsets share the error of HSE06's gap. We have no test on such magnets, and in our tests on four magnetic dioxides of actinides HSE06 missed the measured gap by 0.3 eV on average.", "Coordinates of k are in the reciprocal axes of the conventional cell.", "The remaining notes are on the crystal's structure and ground state.", "A partly filled 5f shell has several states in r²SCAN, and a calculation can end in one that is up to 0.1 eV per atom above the lowest, with another gap and another ranking of the magnetic orders.", "r²SCAN puts the filled 5f levels of plutonium too high and the empty ones too low, so the real gap may be much wider than r²SCAN's.", "With spin–orbit coupling a gap in r²SCAN+rVV10 is usually too narrow, so it needn't be nearer the real one than the gap without.", "r²SCAN+rVV10 can choose the wrong magnetic order, or give one to a crystal that really has none."], "caution": "The crystal's structure or ground state is in some doubt; see the notes after the results.", "values": {"refractive_index_at_long_wavelengths": 1.82, "electronic_permittivity": 3.3, "refractive_index_at_589_nm": 1.87, "refractive_index_at_589_nm_by_polarisation": {"at 54° from a": 1.69, "at 45° from a": 1.92, "at 33° from c": 1.99}, "birefringence_at_long_wavelengths": 0.269, "birefringence_at_589_nm": 0.306, "abbe_number": 20, "onset_of_direct_absorption_at_1_per_μm_eV": 3.57, "onset_above_band_gap_eV": 0.51, "onset_of_direct_absorption_at_10_per_μm_eV": 3.92, "direct_absorption_at_589_nm_per_μm": 0, "efficiency_of_an_ideal_solar_cell_0.5_μm_thick_by_direct_absorption_percent": 1.3}, "structure": {"cell": {"a": 5.352, "b": 8.594, "c": 8.769, "alpha": 71.17, "beta": 71.49, "gamma": 86.93}, "sites": [["N", "2i", 0.3716, 0.2855, 0.2548], ["H", "2i", 0.1349, 0.4707, 0.1729], ["H", "2i", 0.2118, 0.6314, 0.3435], ["H", "2i", 0.2938, 0.7549, 0.4769], ["H", "2i", 0.336, 0.2251, 0.1798], ["H", "2i", 0.3882, 0.895, 0.659], ["Pu", "1a", 0, 0, 0], ["C", "2i", 0.2565, 0.428, 0.2547], ["C", "2i", 0.3023, 0.5145, 0.3515], ["C", "2i", 0.4199, 0.6972, 0.5521], ["C", "2i", 0.4696, 0.4537, 0.4498], ["C", "2i", 0.4716, 0.7793, 0.651], ["O", "2i", 0.3227, 0.9452, 0.9244], ["Cl", "2i", 0.0228, 0.9299, 0.3146], ["Cl", "2i", 0.1538, 0.3075, 0.9467]], "relaxed_in": "r²SCAN+rVV10", "starting_structure": "a measured one from the Crystallography Open Database"}, "ground_state": {"method": "r²SCAN+rVV10", "program": "dft", "energy_above_hull_meV_per_atom": 239, "magnetic_order": "ferromagnetic", "kind_of_order_is_decided_in_this_method": false}, "notes_on_the_results": {"notes": ["Every transition is moved up by 1.50 eV, which makes the least direct gap 3.06 eV, as in HSE06. That is also its band gap.", "The transition across r²SCAN+rVV10's least direct gap, at the zone-boundary point k = (0.5, 0, 0), is forbidden or nearly so: its Kane energy 2|p|²/m is under 0.01 eV. The first transition at that point whose mean Kane energy is 1 eV or more lies 2.48 eV higher.", "Direct absorption that is under 1 per μm, but can still matter in a thick piece, begins at the least direct gap of 3.06 eV.", "Some polarisation reaches 1 per μm at 3.49 eV, and at 4.15 eV all of them do, a spread of 0.67 eV. The first polarisation lies at 3° from c and the last nearly perpendicular to the bc plane, 87° apart. In between, the strongest absorption falls back to 0.83 per μm, at 3.55 eV.", "Up to 10 eV, the mean ε₂, smoothed by 0.1 eV, has peaks of 0.86 at 3.9 eV, 3.9 at 5.5 eV, 2.5 at 7.3 eV and 2.6 at 8.9 eV.", "Sunlight (AM1.5G) offers 1.6 mA/cm² above the band gap of 3.06 eV, of which a film 500 nm thick on a mirror, with no reflection at its front, absorbs 0.5. With only the radiative loss of a perfect absorber with that gap, a film's efficiency would be 1.3%.", "In a magnet one shift for all transitions is crude, and those within an ion's own shell, which colour many such crystals, are missing. Local fields, which are strong in a molecule or a molecular ion, would lower the index most along its bonds, and can halve the birefringence, though they hardly changed a carbonate's. With Pu, spin–orbit coupling could lower the edge by anything from almost nothing to about 1.2 eV, and no value from this spectrum is corrected for that. If p, d or f levels of Pu form a band edge, spin–orbit coupling mixes them, which can brighten a weak or forbidden transition, though not one that parity forbids, and can shrink the spread between polarisations. r²SCAN+rVV10 misplaces the f levels of Pu, so the transitions from or to them are unreliable.", "The remaining notes are on the crystal's structure and ground state.", "The ground state's moments on plutonium are the spins alone, without the orbital moments that spin–orbit coupling brings. The real moments on plutonium, and their order, may be quite different, or they may vanish.", "The magnetic order is undecided, since the lowest states are too close to rank with confidence."]}, "run_times": {"this_property": ["HSE06 single point with band energies, 2 runs (29 atoms, 24 k-points, bands at 4 k-points, spin-polarised): 9.8 to 15 min each on 16 vCPUs (AMD EPYC).", "PBEsol+U single point, 2 runs (29 atoms, 12 k-points, spin-polarised): 16 to 33 s each on 4 vCPUs (AMD EPYC).", "PBEsol+U single point (29 atoms, 12 k-points, spin-polarised): 20 s on 16 vCPUs (AMD EPYC).", "PBEsol+U search for the lowest filling of the orbitals (29 atoms, 12 k-points, spin-polarised, light settings): 3.4 min on 4 vCPUs (AMD EPYC).", "r²SCAN+rVV10 single point with independent-particle optics, 2 runs (29 atoms, 128 k-points, spin-polarised): 2.1 min (1 k-point for the optics, 52 empty bands) and 14 min (93 empty bands, k·p interpolation between the k-points) on 16 vCPUs (AMD EPYC).", "Together these used 11 vCPU-hours."]}}